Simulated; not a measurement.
{"formula": "Li3Sc3ZrS8", "space_group": "R-3m", "property": "Bader charges", "method": {"name": "r²SCAN, with Bader's analysis of the density", "program": "our DFT code", "known_error": "In our tests on over 100 crystals, our DFT code's and VASP's mean charges of an element differed by 0.01 e in the median, and by about 0.3 e at most, in perchlorates, where our DFT code's match a calculation with all the electrons."}, "notes": ["Sites are numbered by element in the order of the structure's list, and are given only where an element's atoms differ by 0.05 e or more.", "A Bader charge is not an oxidation state: in a salt it's usually smaller, and in an alloy it also counts how the atoms share the space.", "Our own script averages the atoms' charges, and gives any maximum of the density on a bond between two like atoms of a non-metal or metalloid to those atoms.", "The remaining notes are on the crystal's structure and ground state.", "The gap in r²SCAN is typically 20 to 30% too narrow, by our tests."], "values": {"mean_charges_e": {"Li": 0.91, "Sc": 1.88, "Zr": 2.22, "S": -1.32}, "charges_of_unlike_sites_e": {"S1": -1.39, "S2": -1.3}, "mean_basin_volumes_Å3": {"Li": 3.8, "Sc": 10.0, "Zr": 12.1, "S": 29.4}}, "structure": {"cell": {"a": 7.387, "c": 18.325}, "sites": [["Li", "9d", 0.5, 0, 0.5], ["Sc", "9e", 0.5, 0, 0], ["Zr", "3a", 0, 0, 0], ["S", "6c", 0, 0, 0.2537], ["S", "18h", 0.1656, 0.8344, 0.079]], "relaxed_in": "r²SCAN", "starting_structure": "a calculated one from the Alexandria database"}, "ground_state": {"method": "r²SCAN", "program": "our DFT code", "energy_above_hull_meV_per_atom": 5, "magnetic_order": "none"}, "run_times": {"this_property": ["Our DFT code, r²SCAN single point with Bader charges (15 atoms, 5×5×5 k-mesh): 29 s on 4 vCPUs (Intel Xeon)."]}}